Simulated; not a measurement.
{"formula": "Rb3NaU2Se6", "space_group": "C2/m", "property": "relaxed structure and formation energy", "method": {"name": "r²SCAN+rVV10", "program": "dft", "known_error": "On compounds of Pa to Cm in our tests, with or without rVV10, it missed over 50 measured formation enthalpies by 0.07 to 0.08 eV per atom and 147 volumes by 2.2% on average. Its competing phases and elements may have used any of our builds. Put on one zero, their energies agreed within 0.13 meV per atom in nine of ten, but about one magnetic run in fifty ended in another state."}, "notes": ["A learned potential took the relaxation's first steps, and DFT finished it. No distortion of lower symmetry was looked for, except any that an order of spins or orbitals brings, so the crystal may be unstable against one.", "The values with spin–orbit coupling rest on a further run, with no atom moved and the spins started along c. All the others leave it out. With Pa to Cm we haven't tested the coupling's effect on the formation energy against measurement, and it can differ much between functionals and between programs.", "The hull is built from a list of measured and predicted phases of these elements, in the same method. Most of those were relaxed by a learned potential and then loosely by DFT, which in a few left the potential's cell as it was.", "In our tests the cohesive energies of Th to Cm missed by up to 1 eV per atom.", "A label such as Rb1 counts that element's sites, in the structure's order.", "The formation energy is relative to bcc Rb, bcc Na, α-U and trigonal Se.", "Our list of phases has no other structure of this formula, so none was compared.", "A partly filled 5f shell has several states in r²SCAN, and a calculation can end in one that is up to 0.1 eV per atom above the lowest, with another gap and another ranking of the magnetic orders.", "The moments on uranium are the spins alone, without the orbital moment, which opposes the spin and is usually as large or larger. The real moments on uranium, and their order, may be quite different, or they may vanish.", "Uranium has no stable isotope, so this crystal is radioactive.", "Its two gaps alone don't show whether spin–orbit coupling has inverted the bands.", "r²SCAN+rVV10 can give a metal moments that are too large, or that the real one lacks, and can choose the wrong order."], "caution": "Some of these results are doubtful; see the notes after them.", "structure": {"cell": {"a": 7.403, "b": 12.808, "c": 8.23, "beta": 107.27}, "sites": [["Rb", "2a", 0, 0, 0], ["Rb", "4g", 0, 0.3436, 0], ["Na", "2d", 0, 0.5, 0.5], ["U", "4h", 0, 0.1675, 0.5], ["Se", "4i", 0.2104, 0, 0.695], ["Se", "8j", 0.2453, 0.3214, 0.7006]], "relaxed_in": "r²SCAN+rVV10", "before_relaxation": {"source": "a calculated one from the Alexandria database", "space_group": "C2/m", "cell": {"a": 7.486, "b": 12.963, "c": 8.321, "beta": 107.38}, "sites": [["Rb", "2a", 0, 0, 0], ["Rb", "4g", 0, 0.342, 0], ["Na", "2d", 0, 0.5, 0.5], ["U", "4h", 0, 0.1674, 0.5], ["Se", "4i", 0.2073, 0, 0.6932], ["Se", "8j", 0.2454, 0.3204, 0.6969]]}}, "values": {"formation_energy_eV_per_atom": -1.582, "energy_above_hull_meV_per_atom": 0, "cohesive_energy_eV_per_atom": 4.24, "band_gap_eV": 0.0, "states_at_fermi_level_per_eV_per_atom": 0.18, "unenhanced_sommerfeld_coefficient_mJ_per_K2_per_mol_of_atoms": 0.42, "density_g_per_cm3": 5.48, "volume_Å3_per_atom": 31.05, "magnetic_order": "ferromagnetic", "kind_of_order_is_decided_in_this_method": true, "net_moment_μB_per_formula_unit": 4.0, "formation_energy_with_spin_orbit_eV_per_atom": -1.586, "band_gap_with_spin_orbit_eV": 0.12, "dimensions_of_bonding": 3, "is_polar": false, "nearest_neighbours_Å": {"U–Se": 2.85, "Na–Se": 3.04, "Rb–Se": 3.32}, "neighbours": {"Rb1": "6 Se (2 at 3.32 and 4 at 3.48 Å) [RbSe₆ octahedron, angles 75 to 105°]", "Rb2": "6 Se (2 at 3.37, 2 at 3.42 and 2 at 3.48 Å) [RbSe₆ octahedron, angles 74 to 108°]", "Na": "6 Se (2 at 3.04 and 4 at 3.08 Å) [NaSe₆ octahedron, angles 83 to 97°]", "U": "6 Se at 2.85 Å [USe₆ octahedron, angles 82 to 93°]", "Se1": "2 U at 2.85 Å, 1 Na at 3.04 Å and 3 Rb (1 at 3.32 and 2 at 3.42 Å)", "Se2": "2 U at 2.85 Å, 1 Na at 3.08 Å and 3 Rb (1 at 3.37 and 2 at 3.48 Å)"}, "lowest_mixture_of_other_formulas": [{"formula": "Rb2USe3", "space_group": "C2/m", "share_of_atoms": 0.75, "formation_energy_eV_per_atom": -1.571, "structure_is_by_analogy": true}, {"formula": "Na2USe3", "space_group": "C2/m", "share_of_atoms": 0.25, "formation_energy_eV_per_atom": -1.519, "structure_is_by_analogy": true}], "energy_above_that_mixture_meV_per_atom": -24}, "notes_on_the_results": {"notes": ["The states at the Fermi level are averaged over about 0.1 eV. Its bands overlap so little that this average may be what gives it most of them, so they and the Sommerfeld coefficient are only rough.", "Through its 6 Se, Na shares edges with 6 U. Through its 6 Se, U shares edges with 3 Na and 3 U. That count leaves out Rb.", "The relaxed crystal is itself among the listed phases, one from Alexandria.", "The gap depends on the magnetic order: on the k-points of the final runs in r²SCAN+rVV10, an order with opposed spins at +18.9 meV per U has a gap of about 0.4 eV, where the given order has none.", "Any gap is under 0.05 eV, as the valence and conduction bands touch or nearly do. r²SCAN puts the filled 5f levels of uranium too high and the empty ones too low, which can close a gap, and then makes its magnetic order unreliable.", "Its bands, in r²SCAN+rVV10, touch or overlap only slightly, and that functional can close a real gap."]}, "run_times": {"relaxation_and_ground_state": ["The learned potential PET-OMat, first guess at the structure, which DFT may not use (12 atoms): 8 s on 4 vCPUs (AMD EPYC).", "r²SCAN+rVV10 single point (12 atoms, 3×3×3 k-mesh, spin-polarised): 51 s on 4 vCPUs (Intel Xeon).", "r²SCAN+rVV10 single point, 17 runs: from 18 s (12 atoms, 135 k-points, light settings) to 1.8 min (24 atoms, 90 k-points, spin-polarised, light settings) on 16 vCPUs, summing to 17 min.", "r²SCAN+rVV10 relaxation, 4 runs (spin-polarised): from 2.0 min (12 atoms, 5×5×5 k-mesh, 2 steps) to 8.0 min (24 atoms, 32 k-points, 5 steps) on 16 vCPUs (Intel Xeon), summing to 19 min.", "r²SCAN+rVV10 single point, 3 runs (12 atoms, spin-polarised, light settings): from 31 s (162 k-points) to 56 s (160 k-points) on 16 vCPUs, summing to 2.1 min.", "r²SCAN+rVV10 single point with band energies, 2 runs (12 atoms, 240 k-points, bands at 193 k-points, spin-polarised): 1.9 to 2.7 min each on 16 vCPUs (Intel Xeon).", "r²SCAN+rVV10 single point with band energies, 3 runs (12 atoms, 240 k-points, spin-polarised): from 82 s (bands at 40 k-points) to 3.0 min (bands at 193 k-points) on 16 vCPUs, summing to 7.1 min.", "r²SCAN+rVV10 single point with density of states (12 atoms, 63 k-points, 504-point k-mesh for the density of states, spin-polarised): 1.9 min on 16 vCPUs (Intel Xeon).", "r²SCAN+rVV10+SOC single point with density of states (12 atoms, 63 k-points, 504-point k-mesh for the density of states): 16 min on 16 vCPUs (Intel Xeon).", "r²SCAN+rVV10+SOC single point with band energies, 2 runs (12 atoms, 63 k-points): 57 s (bands at 17 k-points) and 99 s (with a search for the band edges over many further k-points) on 16 vCPUs (Intel Xeon).", "Together these used 19 vCPU-hours."]}}